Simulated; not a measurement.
{"material": "amorphous Si₇₈Al₂₂ oxynitride with 64% N", "family": "silicate glasses and oxynitrides", "design": {"base": "Si", "second": "Al", "second_percent": 22, "third": null, "third_percent": 0, "fourth": null, "fourth_percent": 0, "nitrogen": 64}, "nominal_atomic_percent": {"Al": 9.05, "N": 37.68, "O": 21.2, "Si": 32.07}, "method": "The learned potential PET-MAD-S 1.6 cooled 6 melts of about 99 atoms (starting temperature 3800 to 4400 K) at 85 to 97 K/ps, with its pressure corrected to DFT's, to 45% of their starting temperature, and then to 300 K in a few ps. r²SCAN+rVV10 then relaxed each glass's atoms and volume at 0 K. Springs kept the hot anions from pairing. So fast a quench leaves more disorder than a real glass has, and the composition may really crystallise or unmix. VASP then calculated the cells in r²SCAN+rVV10 at one k-point, without spin. A cell counts as relaxed if no force is over 0.15 eV/Å. A learned potential proposes how the ions follow a strain or a field, and directions in which it slides are pinned. That can leave one cell's modulus a fifth too high. The moduli are Voigt's averages, an upper bound. Neighbours are counted within 1.32 times the cation's usual distance to its three nearest anions, and their means are over the cations. The mean bond length averages each kind of bond's median. The formation energy is from the elements' crystals and molecules, whose runs had their own cutoff and k-meshes, with no correction. The electrons' responses are plain r²SCAN's. The spectrum is of independent electrons on a finer mesh, with the empty bands raised by HSE06's shift. Tauc's line is fitted where α is 30,000 to 200,000 per cm, and no gap is given where it ends well below the cells' lowest transitions. The index is at 633 nm, from ε∞ in a finite field, with that spectrum's dispersion.", "check_against_measurements": {"summary": "Against measurements on dense films and bulk glasses of oxides and oxynitrides, this method's mean error, and its root-mean-square error in a change, were: density 1% low and 5% (45 cases); Young's modulus 18% low and 21% (29 cases); index 1% high and 3% (34 cases); dielectric constant κ 3% low and 37% (76 cases); Tauc gap 13% low and 23% (31 cases, and 1 with no value). Over amorphous materials of all sorts, they were 1% high and 2% for 50 bond lengths, and 1% high and 13% for 53 coordination numbers. No formation energy or thermal conductivity was compared.", "properties": {"density": {"bar": "met", "least_change_taken_as_resolved": "12%"}, "Young's modulus": {"bar": "missed, with an error in a change of 21% (23% among films), against a bar of 11% and 64% for predicting no change", "least_change_taken_as_resolved": "26%"}, "refractive index": {"bar": "missed, with an error in a change of 4.1% among films, against a bar of 3.5% and 19% for predicting no change", "least_change_taken_as_resolved": "7%"}, "dielectric constant κ": {"bar": "missed, with an error in a change of 37% (45% among films), against a bar of 15% and 90% for predicting no change", "least_change_taken_as_resolved": "45%"}, "Tauc gap": {"bar": "missed, with an error in a change of 23%, against a bar of 9% and 39% for predicting no change", "least_change_taken_as_resolved": "26%"}, "mean bond length": {"bar": "missed, with an error in a change of 2.7% among films, against a bar of 2% and 22% for predicting no change", "least_change_taken_as_resolved": "4%"}, "mean coordination number": {"bar": "missed, with an error in a change of 13% (15% among films), against a bar of 10% and 69% for predicting no change", "least_change_taken_as_resolved": "17%"}}}, "density_g_per_cm3": {"mean": 2.891, "standard_error": 0.03, "cells": 6}, "youngs_modulus_gpa": {"mean": 188.837, "standard_error": 8.0, "cells": 6}, "refractive_index": {"mean": 1.869, "standard_error": 0.007, "cells": 4}, "static_dielectric_constant": {"mean": 7.813, "standard_error": 0.177, "cells": 4}, "tauc_gap_ev": {"mean": 5.046, "standard_error": 0.101, "cells": 4}, "mean_coordination": {"mean": 4.057, "standard_error": 0.022, "cells": 6}, "mean_bond_length_angstrom": {"mean": 1.744, "standard_error": 0.004, "cells": 6}, "formation_energy_ev_per_atom": {"mean": -1.717, "standard_error": 0.012, "cells": 6}, "reuss_lower_bound_on_youngs_modulus_gpa": 177.718, "neighbours": {"Al": {"N": {"number": 2.907, "median_distance_angstrom": 1.894}, "O": {"number": 1.37, "median_distance_angstrom": 1.822}}, "N": {"Al": {"number": 0.701, "median_distance_angstrom": 1.894}, "Si": {"number": 2.464, "median_distance_angstrom": 1.733}}, "O": {"Al": {"number": 0.583, "median_distance_angstrom": 1.822}, "Si": {"number": 1.661, "median_distance_angstrom": 1.634}}, "Si": {"N": {"number": 2.89, "median_distance_angstrom": 1.733}, "O": {"number": 1.105, "median_distance_angstrom": 1.634}}}, "spectrum": {"note": "Near and below the gap it includes the defect states that so fast a quench leaves.", "photon_energy_ev": [4.0, 4.5, 5.0, 5.5, 6.0, 6.5, 7.0, 7.5, 8.0], "epsilon_2": [0.002, 0.014, 0.059, 0.185, 0.338, 0.701, 1.153, 1.643, 2.233]}, "notes_on_the_results": {"remarks": ["HSE06's highest filled and lowest empty levels at Γ, which may be a defect's, lie 4.49, 4.92, 4.67, 4.06 eV apart in the cells. It puts the six levels on each side of the gap 0.94 eV further apart, on average, than r²SCAN does.", "Tauc's line is fitted to the cells' mean r²SCAN spectrum of independent electrons, raised by that much, where α is 30,000 to 200,000 cm⁻¹. α first reaches 10,000 cm⁻¹ at 5.10 eV and 100,000 cm⁻¹ at 6.45 eV.", "The cells' own indices are 1.874, 1.869, 1.882, 1.849, and those cells' mean density is 2.905 g/cm³."]}, "run_times": ["melt and quench on the learned potential PET-MAD-S 1.6 (with VASP's single points, to correct its pressure), 6 runs (97 to 102 atoms): 6,983 to 9,244 s each on 4 vCPUs (AMD EPYC).", "r²SCAN+rVV10 relaxation in VASP, 6 runs (97 to 102 atoms): 198 to 857 s each on 16 vCPUs (AMD EPYC, Intel Xeon).", "r²SCAN response to a field in VASP, 4 runs (97 to 102 atoms): 378 to 2,384 s each on 16 vCPUs (AMD EPYC, Intel Xeon).", "r²SCAN+rVV10 force constants in VASP, 4 runs (97 to 102 atoms): 412 to 597 s each on 16 vCPUs (AMD EPYC, Intel Xeon).", "r²SCAN+rVV10 elastic constants in VASP, 6 runs (97 to 102 atoms): 501 to 728 s each on 16 vCPUs (AMD EPYC, Intel Xeon).", "HSE06 levels in VASP, 4 runs (97 to 102 atoms): 86 to 146 s each on 16 vCPUs (AMD EPYC).", "r²SCAN optical spectrum in VASP, 4 runs (97 to 102 atoms): 339 to 544 s each on 16 vCPUs (AMD EPYC, Intel Xeon)."]}